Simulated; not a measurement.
{"material": "amorphous SiO₂/largely crystalline HfO₂ with an oxide layer of 75% W and 25% Ce", "family": "dipole layers between amorphous silica and largely crystalline hafnia", "design": {"dopant": "W", "codopant": "Ce", "share": 25}, "added_cations_1e14_per_cm2": {"Ce": 1.81, "W": 5.44}, "method": "Learned potentials made this structure. NEP89 quenched the two films, and PET-MAD relaxed them, and then, with every mass set to 25 u, melted the middle of the stack at 5000 K, held it at 3200 K for 4.5 ps, cooled it to 1400 K in 9 ps and then to 100 K, and relaxed it. r²SCAN at 500 eV (PAW, Γ point, dipole correction) then relaxed it for up to 12 steps, towards 0.12 eV/Å. Atoms tagged 0 stayed where the potentials put them, and those tagged 2 moved as one body. The undoped stacks' and crystalline oxides' values were calculated beforehand in the DFT code, with the same PAW files. A threshold shift is the vacuum step of a blank, which is the same stack with a layer of HfO₂, less this stack's.", "check_against_measurements": "This method missed its check: for six elements, differences between mean shifts were 0.32 V off, where 0.25 was allowed and predicting no change gives 0.44. That supports a large change's direction, and not its size. The other quantities are unchecked. No measured shift was compared for Ce. No measured shift was compared for W.", "limits": "There is no silicon channel, gate metal or fixed charge, and the layer was put at the interface by hand. The potentials have no explicit long-range electrostatics. PET-MAD's energies favour large dipoles more than r²SCAN's do, so it probably exaggerates differences between layers. The slab's free faces can set its gap. The melt's height is fixed by an assumed volume for each oxide, which the added thickness mostly repeats.", "note": "This is one small glass. Its step scatters from glass to glass by 0.6 to 1.2 V, depending on the layer, so only the mean of many is a prediction. A state's shares are as the DFT code divides it among the atoms, and another division would give other shares.", "zero_of_the_shifts": "The blank only adds HfO₂ to HfO₂, which should shift nothing, yet its vacuum step lies 0.26 ± 0.05 V from that of the stack with no layer, for an unknown cause. So the zero of these shifts is unsure by about that much, and those from the blank were mostly more negative than the measured ones.", "threshold_shift_of_all_cells_V": {"mean": -0.38, "standard_error": 0.066, "cells": 123, "mean_from_the_stack_with_no_layer": -0.108}, "r2SCAN": {"vacuum_step_hafnia_less_silica_eV": 0.116, "slab_gap_eV": 0.537, "highest_filled_state_shares": {"O": 0.94, "Si": 0.0, "Hf": 0.04, "W": 0.02, "Ce": 0.0}, "lowest_empty_state_shares": {"O": 0.02, "Si": 0.0, "Hf": 0.0, "W": 0.0, "Ce": 0.97}, "threshold_shift_V": -1.286, "largest_force_left_eV_per_angstrom": 0.381, "dopants": {"Ce": {"effective_coordination_number": 3.13, "oxygen_bond_angstrom": 2.014, "share_of_its_oxygens_on_Si": 0.38, "share_of_its_oxygens_on_Hf": 0.25}, "W": {"effective_coordination_number": 4.52, "oxygen_bond_angstrom": 1.838, "share_of_its_oxygens_on_Si": 0.04, "share_of_its_oxygens_on_Hf": 0.58}}, "Si_O_Si_bridges": 46, "oxygens_on_one_Si": 4, "O_O_bonds": 0}, "structure_from_the_learned_potentials": {"cell_angstrom": [10.5, 10.5, 30.0], "elements": "O O O O O Si Si O O O O O O O Si O O Si O O O Si Si Si Si O O Si O O O Si O Si O O O O O O O Si O O O Si O Si O O Si Si O O Si O Si O O Si Si O O O Si O Si O O Si O Si Hf Hf Hf Hf Hf O O O O Hf O O Hf O Hf Hf Hf O O O O Hf O Hf O O O O O O O O O O O O O O O Hf Hf O Hf O Hf O O O Hf O Hf O O O O Hf O Hf O Hf Hf Hf O O O O O O O O O Hf O O O O O O O O O O O W O O O W W O W O O O W W O Ce O O Ce O", "tags": "111011110011111000011110100010110000011011011000010000010010110001100001212121212122212122111222111222212211211212212212111122111111212212212211111111111111111111111111111111", "positions_angstrom": [[10.4, 4.546, 18.438], [2.029, 7.605, 10.131], [2.174, 4.514, 9.817], [6.349, 4.383, 5.544], [6.95, 9.035, 9.029], [2.832, 7.244, 11.498], [1.857, 4.406, 11.433], [4.374, 7.138, 11.022], [3.03, 7.819, 5.896], [0.044, 4.913, 8.274], [10.305, 0.272, 9.761], [8.09, 3.864, 11.722], [8.287, 10.06, 11.285], [6.036, 5.21, 11.382], [2.104, 9.94, 12.774], [4.617, 9.996, 6.065], [5.6, 1.878, 5.55], [1.66, 4.864, 8.331], [2.139, 3.711, 7.298], [2.65, 3.313, 12.23], [6.9, 7.812, 11.3], [6.503, 3.642, 11.288], [2.447, 8.846, 9.164], [7.954, 4.515, 5.808], [5.862, 6.645, 10.712], [3.749, 8.804, 8.245], [10.024, 2.492, 7.23], [2.183, 3.877, 5.677], [6.427, 3.09, 9.742], [4.959, 3.397, 7.623], [0.597, 10.116, 12.146], [9.466, 3.188, 11.212], [3.728, 3.622, 5.248], [8.817, 10.15, 5.944], [9.662, 0.844, 5.213], [1.021, 2.878, 5.082], [1.15, 9.013, 8.243], [5.63, 2.671, 12.178], [6.316, 6.521, 9.145], [2.187, 6.271, 7.735], [0.171, 4.273, 11.496], [4.071, 0.415, 10.794], [5.723, 0.973, 8.023], [9.614, 8.266, 9.578], [2.856, 10.058, 10.135], [6.803, 7.678, 8.095], [1.872, 5.429, 5.269], [10.202, 9.527, 8.727], [5.679, 7.827, 6.926], [5.541, 10.171, 10.929], [5.149, 3.364, 5.996], [10.038, 2.383, 5.602], [9.385, 9.998, 7.446], [8.171, 4.303, 7.424], [5.798, 0.552, 6.441], [4.196, 1.766, 9.891], [9.48, 3.697, 8.172], [8.848, 3.365, 5.062], [9.689, 1.744, 11.853], [4.233, 8.568, 6.731], [6.941, 9.361, 10.64], [9.277, 3.063, 9.613], [7.244, 10.468, 6.061], [8.555, 5.945, 5.292], [9.135, 7.288, 6.011], [3.329, 4.856, 15.044], [5.314, 2.334, 8.828], [8.223, 7.359, 7.37], [0.26, 7.228, 6.189], [1.817, 6.752, 6.224], [8.934, 8.699, 5.209], [9.827, 0.224, 11.311], [0.926, 1.378, 24.502], [6.807, 3.72, 16.243], [3.52, 3.129, 23.417], [10.289, 8.264, 20.651], [8.769, 6.629, 23.394], [3.658, 2.967, 21.277], [2.404, 4.877, 23.121], [9.762, 8.64, 16.121], [7.649, 4.88, 23.109], [7.495, 3.045, 19.792], [4.891, 3.133, 24.89], [7.333, 10.123, 24.927], [6.185, 1.377, 24.513], [6.788, 8.098, 19.165], [3.521, 6.63, 23.414], [4.882, 4.801, 20.792], [8.767, 10.128, 23.393], [2.078, 3.126, 24.938], [9.974, 7.386, 12.575], [9.098, 6.746, 21.3], [8.163, 5.124, 19.538], [6.186, 4.878, 24.51], [10.136, 3.128, 24.869], [0.93, 4.876, 24.504], [10.159, 0.687, 15.042], [8.21, 3.205, 17.771], [6.493, 1.321, 19.421], [4.93, 1.385, 22.932], [4.931, 8.379, 22.93], [7.334, 6.629, 24.925], [2.076, 6.629, 24.931], [6.345, 5.463, 17.031], [7.65, 8.378, 23.106], [10.178, 1.382, 22.912], [5.944, 4.241, 19.119], [0.836, 3.383, 20.679], [10.178, 8.382, 22.914], [9.279, 8.839, 18.931], [8.969, 1.443, 19.497], [6.187, 8.376, 24.509], [7.806, 10.249, 19.647], [7.334, 3.13, 24.927], [0.93, 8.38, 24.501], [3.735, 6.755, 21.292], [3.519, 10.132, 23.413], [4.89, 10.132, 24.885], [6.345, 9.948, 21.041], [2.075, 10.129, 24.934], [2.822, 10.206, 19.022], [6.289, 6.327, 20.867], [5.069, 1.266, 20.865], [3.724, 10.218, 21.233], [10.137, 6.63, 24.868], [4.89, 6.63, 24.89], [1.539, 8.737, 19.768], [5.306, 8.19, 20.759], [3.965, 8.563, 19.275], [2.729, 6.89, 19.458], [3.079, 4.857, 19.737], [9.969, 5.022, 20.596], [8.767, 3.129, 23.394], [2.49, 2.948, 19.59], [2.402, 1.381, 23.119], [10.178, 4.877, 22.916], [8.939, 3.216, 21.283], [2.405, 8.382, 23.12], [4.928, 4.883, 22.931], [9.294, 10.086, 21.224], [10.134, 10.134, 24.867], [7.649, 1.378, 23.115], [1.428, 1.042, 19.826], [10.344, 1.582, 20.857], [5.625, 3.573, 14.692], [6.249, 1.819, 16.707], [2.17, 5.889, 12.039], [2.224, 2.161, 15.125], [4.57, 10.145, 17.323], [6.149, 3.09, 21.285], [5.255, 0.419, 14.736], [8.66, 3.985, 15.505], [7.68, 10.324, 17.595], [2.68, 8.448, 12.537], [2.439, 6.396, 17.404], [8.394, 8.55, 17.126], [0.868, 6.432, 20.265], [6.889, 8.862, 15.96], [1.756, 10.432, 17.227], [1.261, 0.728, 15.656], [5.937, 0.06, 16.332], [0.604, 4.726, 15.856], [9.818, 3.676, 16.967], [2.051, 10.102, 14.377], [3.855, 1.469, 19.188], [8.23, 6.797, 17.55], [6.681, 6.158, 18.757], [2.316, 4.881, 16.45], [3.321, 0.526, 12.285], [4.119, 2.592, 13.781], [0.254, 2.198, 16.973], [2.686, 3.514, 17.53], [9.449, 6.693, 11.025], [4.862, 6.412, 18.888]]}, "structure_after_r2SCAN": {"cell_angstrom": [10.5, 10.5, 30.0], "elements": "O O O O O Si Si O O O O O O O Si O O Si O O O Si Si Si Si O O Si O O O Si O Si O O O O O O O Si O O O Si O Si O O Si Si O O Si O Si O O Si Si O O O Si O Si O O Si O Si Hf Hf Hf Hf Hf O O O O Hf O O Hf O Hf Hf Hf O O O O Hf O Hf O O O O O O O O O O O O O O O Hf Hf O Hf O Hf O O O Hf O Hf O O O O Hf O Hf O Hf Hf Hf O O O O O O O O O Hf O O O O O O O O O O O W O O O W W O W O O O W W O Ce O O Ce O", "tags": "111011110011111000011110100010110000011011011000010000010010110001100001212121212122212122111222111222212211211212212212111122111111212212212211111111111111111111111111111111", "positions_angstrom": [[9.943, 5.218, 18.159], [2.05, 7.736, 10.187], [2.17, 4.6, 9.826], [6.349, 4.383, 5.544], [6.956, 9.042, 9.019], [2.792, 7.374, 11.586], [1.833, 4.528, 11.434], [4.335, 7.17, 11.144], [3.03, 7.819, 5.896], [0.044, 4.913, 8.274], [10.258, 0.293, 9.732], [8.11, 4.004, 11.674], [8.248, 10.09, 11.258], [5.983, 5.219, 11.325], [2.041, 10.105, 12.799], [4.617, 9.996, 6.065], [5.6, 1.878, 5.55], [1.66, 4.864, 8.331], [2.139, 3.711, 7.298], [2.7, 3.485, 12.202], [6.86, 7.847, 11.299], [6.528, 3.684, 11.279], [2.454, 8.919, 9.163], [7.954, 4.515, 5.808], [5.808, 6.681, 10.734], [3.749, 8.804, 8.245], [10.024, 2.492, 7.23], [2.183, 3.877, 5.677], [6.467, 3.098, 9.736], [4.959, 3.397, 7.623], [0.549, 10.162, 12.102], [9.458, 3.256, 11.203], [3.728, 3.622, 5.248], [8.817, 10.15, 5.944], [9.662, 0.844, 5.213], [1.021, 2.878, 5.082], [1.15, 9.013, 8.243], [5.78, 2.674, 12.237], [6.241, 6.569, 9.154], [2.187, 6.271, 7.735], [0.166, 4.325, 11.498], [4.036, 0.497, 10.785], [5.723, 0.973, 8.023], [9.631, 8.264, 9.617], [2.844, 10.198, 10.031], [6.803, 7.678, 8.095], [1.872, 5.429, 5.269], [10.202, 9.527, 8.727], [5.679, 7.827, 6.926], [5.493, 10.205, 10.9], [5.149, 3.364, 5.996], [10.038, 2.383, 5.602], [9.385, 9.998, 7.446], [8.171, 4.303, 7.424], [5.798, 0.552, 6.441], [4.215, 1.856, 9.904], [9.48, 3.697, 8.172], [8.848, 3.365, 5.062], [9.627, 1.798, 11.809], [4.233, 8.568, 6.731], [6.896, 9.392, 10.628], [9.28, 3.087, 9.612], [7.244, 10.468, 6.061], [8.555, 5.945, 5.292], [9.135, 7.288, 6.011], [2.906, 5.975, 15.012], [5.34, 2.351, 8.832], [8.223, 7.359, 7.37], [0.26, 7.228, 6.189], [1.817, 6.752, 6.224], [8.934, 8.699, 5.209], [9.777, 0.278, 11.285], [0.403, 2.372, 24.272], [6.425, 4.632, 15.761], [2.998, 4.123, 23.187], [9.737, 9.243, 20.474], [8.246, 7.622, 23.164], [3.136, 3.962, 21.045], [1.881, 5.871, 22.892], [9.403, 9.512, 15.926], [7.126, 5.873, 22.879], [6.991, 4.052, 19.454], [4.368, 4.127, 24.66], [6.811, 11.117, 24.697], [5.663, 2.371, 24.283], [6.304, 9.151, 18.947], [2.999, 7.624, 23.184], [4.38, 5.746, 20.596], [8.244, 11.122, 23.163], [1.555, 4.12, 24.708], [9.818, 7.597, 12.788], [8.562, 7.711, 21.075], [7.692, 6.041, 19.25], [5.663, 5.872, 24.28], [9.613, 4.122, 24.639], [0.407, 5.87, 24.274], [10.066, 1.374, 14.571], [7.672, 4.042, 17.372], [5.949, 2.31, 19.094], [4.408, 2.379, 22.702], [4.408, 9.373, 22.7], [6.812, 7.622, 24.695], [1.554, 7.623, 24.701], [6.052, 6.282, 16.698], [7.127, 9.372, 22.876], [9.655, 2.376, 22.682], [5.392, 5.307, 18.874], [0.324, 4.381, 20.501], [9.656, 9.376, 22.684], [8.825, 9.87, 18.697], [8.439, 2.433, 19.231], [5.664, 9.37, 24.279], [7.263, 11.244, 19.38], [6.811, 4.124, 24.697], [0.407, 9.373, 24.272], [3.255, 7.729, 21.035], [2.996, 11.126, 23.183], [4.367, 11.126, 24.655], [5.828, 11.001, 20.815], [1.552, 11.123, 24.704], [2.265, 11.174, 18.96], [5.7, 7.325, 20.454], [4.572, 2.281, 20.611], [3.214, 11.209, 21.006], [9.614, 7.624, 24.638], [4.367, 7.624, 24.66], [1.038, 9.72, 19.765], [4.802, 9.237, 20.543], [3.446, 9.515, 19.085], [2.171, 7.867, 19.248], [2.643, 5.865, 19.475], [9.42, 5.984, 20.339], [8.244, 4.123, 23.164], [1.945, 3.951, 19.362], [1.88, 2.375, 22.889], [9.655, 5.871, 22.686], [8.389, 4.185, 21.028], [1.882, 9.376, 22.891], [4.406, 5.877, 22.701], [8.726, 11.08, 20.984], [9.611, 11.128, 24.637], [7.127, 2.372, 22.886], [0.871, 2.061, 19.598], [9.783, 2.587, 20.627], [5.231, 4.632, 14.164], [5.683, 2.687, 15.953], [1.986, 6.047, 12.029], [2.146, 2.645, 14.988], [4.227, 11.036, 17.106], [5.655, 4.067, 20.987], [4.88, 0.796, 14.435], [8.29, 4.765, 15.107], [7.244, 11.309, 17.275], [2.613, 8.588, 12.621], [1.741, 7.412, 17.263], [8.039, 9.485, 16.941], [0.275, 7.408, 19.906], [6.521, 9.648, 15.769], [1.29, 11.169, 17.112], [1.055, 1.3, 15.41], [5.573, 0.813, 16.079], [0.148, 5.534, 15.588], [9.378, 4.413, 16.642], [1.897, 10.467, 14.366], [3.305, 2.443, 18.98], [7.761, 7.763, 17.35], [6.102, 7.156, 18.405], [1.789, 5.882, 16.309], [3.232, 0.637, 12.218], [4.196, 2.91, 13.785], [-0.22, 2.927, 16.569], [2.201, 4.461, 17.316], [9.512, 6.852, 11.229], [4.39, 7.508, 18.194]]}, "run_times": ["melt and quench of 2 cells with the learned potential PET-MAD, 64 runs (174 atoms): 2,205 to 5,605 s each on 4 vCPUs (AMD EPYC, Intel Xeon).", "r²SCAN relaxation, 128 runs (174 atoms): 479 to 16,549 s each on 16 vCPUs (AMD EPYC, Intel Xeon).", "HSE06 single point, 4 runs (174 atoms): 662 to 1,140 s each on 16 vCPUs (AMD EPYC, Intel Xeon)."]}